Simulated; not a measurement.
{"formula": "Ca6Se5S", "space_group": "C2/m", "property": "electric field gradients and quadrupole couplings", "method": {"name": "r²SCAN+rVV10", "program": "dft", "known_error": "In our tests on 74 crystals, 83 quadrupole couplings of various elements lay typically 10% from the measured ones, and within 25% four times in five, though small ones can be far off."}, "notes": ["The gradients are for atoms at rest. Vzz is the tensor's principal value of largest size. A coupling is the size of eQVzz/h, for the isotope's tabulated quadrupole moment Q (Stone, IAEA, INDC(NDS)-0833, 2021). A site's number counts its element's sites in the structure's order.", "The remaining notes are on the crystal's structure and ground state.", "The gap in r²SCAN+rVV10 is typically 20 to 30% too narrow, by our tests."], "values": {"sites": {"Ca1": {"Vzz_1e21_V_per_m2": 0.27, "asymmetry": 0.19, "isotope": "43Ca", "quadrupole_coupling_size_MHz": 0.263, "highest_NQR_line_MHz": 0.056}, "Ca2": {"Vzz_1e21_V_per_m2": 0.27, "asymmetry": 0.1, "isotope": "43Ca", "quadrupole_coupling_size_MHz": 0.263, "highest_NQR_line_MHz": 0.056}, "Se1": {"Vzz_1e21_V_per_m2": -1.19, "asymmetry": 0.27}, "Se2": {"Vzz_1e21_V_per_m2": -0.72, "asymmetry": 0.37}, "Se3": {"Vzz_1e21_V_per_m2": -0.8, "asymmetry": 0.01}, "S": {"Vzz_1e21_V_per_m2": 0.038, "asymmetry": 0.11, "Vzz_axis": "at 52° to its shortest bond (to Ca)", "isotope": "33S", "quadrupole_coupling_size_MHz": 0.064, "highest_NQR_line_MHz": 0.032}}}, "structure": {"cell": {"a": 7.19, "b": 12.452, "c": 7.188, "beta": 109.48}, "sites": [["Ca", "4i", 0.2551, 0, 0.7468], ["Ca", "8j", 0.246, 0.3364, 0.7471], ["Se", "2a", 0, 0, 0], ["Se", "4g", 0, 0.3324, 0], ["Se", "4h", 0, 0.1667, 0.5], ["S", "2d", 0, 0.5, 0.5]], "relaxed_in": "r²SCAN+rVV10", "starting_structure": "a calculated one from the Alexandria database"}, "ground_state": {"method": "r²SCAN+rVV10", "program": "dft", "energy_above_hull_meV_per_atom": 5, "magnetic_order": "none"}, "notes_on_the_results": {"notes": ["By Löwdin's projections, S's p orbital along the axis of Vzz holds 1.66 electrons, and the two across it 1.66 each on average. These counts move charge from anions to cations, so they compare only between sites with like neighbours, and to about 0.03 electron. In our tests an imbalance of under 0.2 electron followed the gradient poorly."]}, "run_times": {"this_property": ["r²SCAN+rVV10 single point with electric field gradients (12 atoms, 135 k-points): 11 s on 16 vCPUs (AMD EPYC).", "r²SCAN+rVV10 single point (12 atoms, 135 k-points): 12 s on 16 vCPUs (AMD EPYC).", "Together these used 6.1 vCPU-minutes."]}}